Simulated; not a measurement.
{"formula": "HgAsP", "space_group": "P3m1", "property": "Seebeck coefficient against doping and temperature", "of": {"carriers": "electrons"}, "method": {"name": "Boltzmann equation at a constant relaxation time, on HSE06's bands with spin–orbit coupling, as our own script fitted them to its levels and r²SCAN's", "program": "The DFT code and BoltzTraP2 26.3.1", "known_error": "In our tests on 16 doped crystals with gaps under 1 eV in r²SCAN, it missed 66 measured coefficients by 20 μV/K in the median, and nine in ten by under 70."}, "notes": ["BoltzTraP2 interpolated the bands from 514 k-points that symmetry leaves distinct, and misses further points near the edges by about 1 meV.", "The undoped values hang on the gap, and the coefficient above all on the assumption that electrons and holes have the same relaxation time. At 300 K they hold only for a perfect crystal, since a real one's defects can outnumber so few carriers. At 300 K the coefficient can be tens of μV/K off, since the sums count no state over 18 kT from the Fermi level.", "Each mass is that of one parabolic band with as many electrons and the same conductivity or Seebeck coefficient. Those are of the electrons alone, and count the undoped crystal's own among them.", "The values without an axis are for grains of all orientations side by side.", "While one sign of carrier conducts, the coefficient depends on how the relaxation time changes with energy, and not on its length. The second set of values has scattering in proportion to the density of states, which in doped crystals missed measurements by more, nearly always falling short, and sometimes had the wrong sign.", "Doping only moves the Fermi level in the static crystal's bands, which is crude at 10²¹ per cm³. Phonon drag and polarons are left out, and whether the crystal can be so doped or so heated isn't calculated.", "The remaining notes are on the crystal's structure and ground state.", "Without spin–orbit coupling, a narrow gap in r²SCAN+rVV10 of a compound of Sb, Te, Hg or Tl can be too wide as well as too narrow."], "caution": "Some of these results are doubtful; see the notes after them.", "values": {"net_doping_per_cm3": [1e+18, 1e+19, 1e+20, 1e+21], "seebeck_coefficient_microvolt_per_K": {"300 K": [-410, -219, -72, -31], "600 K": [-478, -309, -139, -60], "900 K": [-204, -341, -195, -86]}, "seebeck_coefficient_with_scattering_by_density_of_states_microvolt_per_K": {"300 K": [-361, -176, -43, -1], "600 K": [-441, -253, -80, -8], "900 K": [-333, -290, -117, -17]}, "seebeck_coefficient_by_axis_microvolt_per_K": {"a": {"300 K": [-410, -219, -72, -30], "600 K": [-497, -308, -137, -58], "900 K": [-383, -359, -192, -82]}, "c": {"300 K": [-412, -220, -74, -36], "600 K": [-385, -314, -149, -70], "900 K": [185, -257, -213, -101]}}, "conductivity_over_relaxation_time_1e18_per_ohm_m_s": {"300 K": [0.19, 1.9, 18, 140], "600 K": [0.2, 1.9, 18, 140], "900 K": [0.72, 1.9, 17, 130]}, "conductivity_over_relaxation_time_by_axis_1e18_per_ohm_m_s": {"a": {"300 K": [0.25, 2.5, 23, 160], "600 K": [0.25, 2.4, 22, 160], "900 K": [0.74, 2.3, 21, 160]}, "c": {"300 K": [0.087, 0.86, 8.3, 85], "600 K": [0.096, 0.85, 8.3, 84], "900 K": [0.68, 1.0, 8.3, 82]}}, "undoped_seebeck_coefficient_microvolt_per_K": {"300 K": -360, "600 K": -191, "900 K": -134}, "undoped_seebeck_coefficient_with_scattering_by_density_of_states_microvolt_per_K": {"300 K": -912, "600 K": -471, "900 K": -321}, "undoped_seebeck_coefficient_by_axis_microvolt_per_K": {"a": {"300 K": -1071, "600 K": -547, "900 K": -362}, "c": {"300 K": 672, "600 K": 378, "900 K": 262}}, "undoped_conductivity_over_relaxation_time_1e18_per_ohm_m_s": {"300 K": 6.1e-05, "600 K": 0.054, "900 K": 0.66}, "undoped_conductivity_over_relaxation_time_by_axis_1e18_per_ohm_m_s": {"a": {"300 K": 5.4e-05, "600 K": 0.049, "900 K": 0.63}, "c": {"300 K": 7.4e-05, "600 K": 0.062, "900 K": 0.72}}, "undoped_carriers_of_each_sign_per_cm3": {"300 K": 210000000000000.0, "600 K": 2e+17, "900 K": 2.5e+18}, "fermi_level_above_the_conduction_band_bottom_eV": {"300 K": [-0.06, 0.01, 0.14, 0.47], "600 K": [-0.17, -0.05, 0.12, 0.46], "900 K": [-0.22, -0.13, 0.08, 0.44]}, "conductivity_mass_in_electron_masses": {"300 K": [0.14, 0.15, 0.15, 0.2], "600 K": [0.15, 0.15, 0.16, 0.21], "900 K": [0.16, 0.16, 0.17, 0.22]}, "seebeck_mass_in_electron_masses": {"300 K": [0.52, 0.52, 0.53, 1.0], "600 K": [0.55, 0.55, 0.59, 1.0], "900 K": [0.61, 0.61, 0.66, 1.0]}, "highest_power_factor_over_relaxation_time_1e10_W_per_m_K2_s": {"300 K": 13, "600 K": 49, "900 K": 97}, "doping_at_that_power_factor_per_cm3": {"300 K": 1e+21, "600 K": 1e+21, "900 K": 9e+20}, "seebeck_coefficient_at_that_power_factor_microvolt_per_K": {"300 K": -31, "600 K": -60, "900 K": -89}, "with_a_coefficient_of_at_least_100_microvolt_per_K": {"highest_power_factor_over_relaxation_time_1e10_W_per_m_K2_s": {"300 K": 11, "600 K": 39, "900 K": 96}, "doping_at_that_power_factor_per_cm3": {"300 K": 3e+19, "600 K": 2e+20, "900 K": 7e+20}, "seebeck_coefficient_at_that_power_factor_microvolt_per_K": {"300 K": -137, "600 K": -100, "900 K": -100}}, "gap_of_these_bands_eV": 0.61}, "structure": {"cell": {"a": 3.414, "c": 7.417}, "sites": [["Hg", "1a", 0, 0, 0], ["As", "1b", "1/3", "2/3", 0.4239], ["P", "1c", "2/3", "1/3", 0.6001]], "relaxed_in": "r²SCAN+rVV10", "starting_structure": "a calculated one from the Alexandria database"}, "ground_state": {"method": "r²SCAN+rVV10", "program": "dft", "energy_above_hull_meV_per_atom": 66, "magnetic_order": "none"}, "notes_on_the_results": {"notes": ["The bands are r²SCAN's, corrected by a fit to HSE06's own levels at 65 k-points. Near the edges the fit misses a point that is left out of it by about 2 meV, on average.", "The bands have a gap of 0.61 eV, against a gap of 0.46 eV in r²SCAN with spin–orbit coupling.", "Within 0.3 eV of their bottom, the conduction bands have minima at M (3 valleys), at a point near k = (0, 0.33, 0.38) (6 valleys, in one spin–orbit branch, 0.23 eV higher) and at a point near k = (0, 0.33, 0.37) (6 valleys, in one spin–orbit branch, 0.27 eV higher). Here k is in the reciprocal axes of the conventional cell. Valleys with a barrier of under 15 meV between them count as one. Where the coupling parts the spins, a valley that is named for a point may lie beside it.", "The undoped crystal's own electrons and holes change the coefficient by 10 μV/K or more up to 10¹⁸ per cm³ at 600 K and up to 10¹⁹ at 900 K, and the second set's often at heavier doping and lower temperature too. Those values hang on the gap, and on giving electrons and holes the same relaxation time.", "The highest power factor is sought among the dopings of 10¹⁷ to 10²¹ per cm³ that give the coefficient the carriers' own sign, and leave the Fermi level within 0.5 eV of the gap. At 300 and 600 K it is still rising at one of those limits. At 300, 600 and 900 K its coefficient is under 100 μV/K in size, so the carriers' own conduction of heat would leave a poor thermoelectric."]}, "run_times": {"this_property": ["r²SCAN single point, 2 runs (3 atoms): 5 s (144 k-points) and 7 s (605 k-points) on 4 vCPUs (AMD EPYC).", "r²SCAN single point with band energies, 2 runs (3 atoms, 405 k-points): 7 s (bands at 45 k-points) and 18 s (bands at 213 k-points) on 4 vCPUs (AMD EPYC).", "r²SCAN+SOC single point with band energies, 4 runs (3 atoms, 243 k-points): from 9 s (bands at 17 k-points) to 16 s (bands at 24 k-points) on 4 vCPUs, summing to 46 s.", "r²SCAN+SOC single point with band energies, 2 runs (3 atoms, 243 k-points): 10 s (bands at 228 k-points) and 10 s (bands at 264 k-points) on 16 vCPUs (AMD EPYC).", "Gaussian-process model of a hybrid's correction to the bands, 3 runs: 2 s each on 4 vCPUs (Intel Xeon), summing to 6 s.", "HSE06+SOC single point with band energies, 2 runs (3 atoms, 108 k-points, light settings): 58 s (bands at 28 k-points) and 2.5 min (bands at 20 k-points) on 16 vCPUs.", "BoltzTraP2, band interpolation and Boltzmann transport (3 atoms, 10 bands, 514 irreducible k-points): 11 s on 4 vCPUs (Intel Xeon).", "BoltzTraP2, band interpolation and search for valleys (3 atoms, 10 bands, 514 irreducible k-points): 6 s on 4 vCPUs (Intel Xeon).", "Together these used 68 vCPU-minutes."]}}